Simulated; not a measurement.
{"formula": "RuPd7Pt4", "space_group": "P-3m1", "property": "orbital make-up of the electronic states", "method": {"name": "r²SCAN, with Löwdin's projections of the states", "program": "our DFT code", "known_error": "In our tests on 61 crystals, our DFT code and VASP agreed within 0.05 eV on a centre and 1 point on a share nine times in ten, but another choice of orbitals often changes a share by 10 to 60% of itself, and typically moves a centre by 0.1 eV, or by 0.3 for an early metal's d and 0.7 for a metal's p."}, "notes": ["Our DFT code projects the states on free atoms' orbitals, made orthogonal by Löwdin's method, and our own script averages over energy, so counts and shares are approximate.", "A shell's centre is the mean energy of the middle 80% of its filled states, over all its element's atoms, and its marks are the means around their 10% and 90% points. Its count includes its share of the bonds, so a formally empty shell has one too.", "Energies are from the Fermi level, and states are counted down to −12 eV. A shell may have gaps between its marks, so its centre is a mean and needn't be a level. Weight in a distant band can pull a mark far out, and the centre too.", "Densities of states are of both spins, and are converged to about 5%, except beside narrow peaks and in dips. Those at the Fermi level are averaged over about 0.1 eV, so beside a steep edge they take in its tail.", "The rest of the states lies in shells that aren't named, such as most elements' outer s, or in no orbital, as between the atoms. Most metals' empty p shells aren't projected on, so their neighbours' counts and shares take in part of that weight.", "These states are calculated without spin–orbit coupling, which would split Pt 5d."], "caution": "The crystal's structure or ground state is in some doubt; see the notes after the results.", "structure": {"cell": {"a": 2.751, "c": 27.285}, "sites": [["Ru", "1a", 0, 0, 0], ["Pd", "1b", 0, 0, 0.5], ["Pd", "2c", 0, 0, 0.2487], ["Pd", "2d", "1/3", "2/3", 0.079], ["Pd", "2d", "1/3", "2/3", 0.3317], ["Pt", "2d", "1/3", "2/3", 0.584], ["Pt", "2d", "1/3", "2/3", 0.836]], "relaxed_in": "r²SCAN", "starting_structure": "a calculated one from the Alexandria database"}, "values": {"filled_shells": {"Ru 4d": {"electrons_per_atom": 7.1, "centre_eV": -2.84, "lower_mark_eV": -5.2, "upper_mark_eV": -0.5}, "Pd 4d": {"electrons_per_atom": 9.2, "centre_eV": -2.76, "lower_mark_eV": -5.1, "upper_mark_eV": -0.6}, "Pt 5d": {"electrons_per_atom": 8.9, "centre_eV": -3.26, "lower_mark_eV": -5.7, "upper_mark_eV": -0.7}}, "states_at_the_fermi_level_per_eV_per_atom": 1.45, "mean_states_per_eV_per_atom_in_ranges_from_the_fermi_level": {"−1.5 to 0 eV": 1.52, "−0.3 to 0 eV": 1.65, "0 to 0.3 eV": 1.13, "0 to 1.5 eV": 0.59}, "shares_at_the_fermi_level_percent": {"Pd 4d": 56, "Pt 5d": 31, "Ru 4d": 8, "the rest": 5}, "states_at_the_fermi_level_per_eV_per_atom_of_its_element": {"Ru 4d": 1.41, "Pd 4d": 1.4, "Pt 5d": 1.34}}, "ground_state": {"method": "r²SCAN", "program": "our DFT code", "energy_above_hull_meV_per_atom": 35, "magnetic_order": "ferromagnetic", "kind_of_order_is_decided_in_this_method": false}, "notes_on_the_results": {"notes": ["Within 1.5 eV of the Fermi level the density of states, per eV and atom and averaged over about 0.1 eV, is highest (1.76) at −0.35 eV. Within 1.5 eV of the Fermi level it is lowest (0.25) at +1.25 eV.", "The remaining notes are on the crystal's structure and ground state.", "The magnetic order is undecided, since the lowest states are too close to rank with confidence. DFT often gives a metal weak moments that the real one lacks, so this one's may not be real.", "Spin–orbit coupling takes the ground state's largest spin moment from 0.36 to 0.21 μB."]}, "run_times": {"this_property": ["Our DFT code, r²SCAN single point with density of states, 2 runs (12 atoms, 2,187-point k-mesh for the density of states, spin-polarised): 71 s (1,452 k-points) and 95 s (675 k-points) on 16 vCPUs."]}}